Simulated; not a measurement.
{"formula": "Ba3BiRu2O9", "space_group": "C2/c", "property": "effective masses", "method": {"name": "r²SCAN without spin–orbit coupling or phonons, as the bare bands' conductivity masses, averaged over each edge's carriers at 300 K", "program": "The DFT code and BoltzTraP2 26.3.1", "known_error": "We have no test on magnets or on bands as narrow as its electrons' and holes', whose masses depend strongly on the functional, and whose real carriers often hop as small polarons."}, "notes": ["A carrier's mass is the harmonic mean over directions.", "The distance to the next band is the least at one k-point, among the states within 0.1 eV of the edge.", "Spin–orbit coupling on its heavy atoms can change the masses markedly.", "The moments are held in their order, which a real crystal may have lost at 300 K. Another order, even of nearly the same energy, can halve or double a heavy mass.", "Values are capped at 50 mₑ. A heavier mass is only rough, and the interpolation's noise can make it far too light.", "Coordinates of k are in the reciprocal axes of the conventional cell.", "The remaining notes are on the crystal's structure and ground state.", "The magnetic orders were compared without spin–orbit coupling, which is strong on Ru, and can change which is lowest.", "r²SCAN can choose the wrong magnetic order, or give one to a crystal that really has none."], "caution": "Some of these results are doubtful; see the notes after them.", "values": {"electron_mass_mₑ": 25, "electron_masses_by_direction_mₑ": {"along a": 15, "along b": 20, "along c": "over 50"}, "electron_density_of_states_mass_mₑ": 20, "effective_density_of_conduction_states_at_300_K_per_cm3": 2.2e+21, "conduction_bottom_at": "zone-boundary point k = (0.5, 0.5, −0.5)", "distance_to_the_next_conduction_band_of_its_spin_eV": 0.0, "hole_mass_mₑ": 12, "hole_masses_by_direction_mₑ": {"at 22° from [10−1]": 7.1, "at 24° from [101]": 15, "along b": 22}, "hole_density_of_states_mass_mₑ": 12, "effective_density_of_valence_states_at_300_K_per_cm3": 1e+21, "valence_top_at": "near k = (0.63, 0.03, −0.06)", "distance_to_the_next_valence_band_of_its_spin_eV": 0.0}, "structure": {"cell": {"a": 5.962, "b": 10.307, "c": 14.76, "beta": 90.95}, "sites": [["Ba", "4e", 0, 0.002, 0.25], ["Ba", "8f", 0.0045, 0.334, 0.6016], ["Bi", "4a", 0, 0, 0], ["Ru", "8f", 0.0106, 0.3332, 0.1635], ["O", "4e", 0, 0.4891, 0.25], ["O", "8f", 0.0276, 0.1742, 0.0945], ["O", "8f", 0.2079, 0.4101, 0.4188], ["O", "8f", 0.2323, 0.2569, 0.2572], ["O", "8f", 0.2393, 0.0903, 0.8993]], "relaxed_in": "r²SCAN", "starting_structure": "a measured one from the Crystallography Open Database"}, "ground_state": {"method": "r²SCAN", "program": "dft", "energy_above_hull_meV_per_atom": 6, "magnetic_order": "antiferromagnetic"}, "notes_on_the_results": {"notes": ["Electrons, whose edge lies at the zone-boundary point k = (0.5, 0.5, −0.5): 15.3 mₑ along a, 19.6 along b and 550 along c, with a harmonic mean of 25.4. Their density-of-states mass, with all bands and valleys, is 19.7 mₑ. At the edge's own wavevector, the next band of its spin lies 0.15 eV higher. Among the states within 0.1 eV of the edge, that vertical distance falls to zero.", "HSE06 puts the conduction bottom at zone-boundary point k = (0.5, 0.5, 0), so the electrons' masses may differ from these.", "The gap of these bands, 0.83 eV, is well under HSE06's, 1.76, so their edges may be other states than the real ones, or have other shapes.", "The remaining notes are on the crystal's structure and ground state.", "The ground state's band edges weren't searched for again with spin–orbit coupling, so its gap with that may be too wide.", "Without a U, the gap in r²SCAN of a compound with moments on an open d shell can be several times too narrow."]}, "run_times": {"this_property": ["r²SCAN single point with band energies, 6 runs (30 atoms, 96 k-points, spin-polarised): from 54 s (bands at 1 k-point) to 4.4 min (bands at 320 k-points) on 16 vCPUs (AMD EPYC), summing to 16 min.", "BoltzTraP2, band interpolation and Boltzmann transport (30 atoms, 14 bands, 316 irreducible k-points): 6 s on 4 vCPUs (AMD EPYC).", "Together these used 4.3 vCPU-hours."]}}